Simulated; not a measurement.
{"formula": "CaLa2SnO6", "space_group": "R-3", "property": "lattice thermal conductivity", "of": {"temperature_K": 300}, "method": {"name": "the phonons' Boltzmann equation with three-phonon, four-phonon and isotope scattering, and wave-like tunnelling between branches, on forces from r²SCAN", "program": "The DFT code, phono3py 4.13 and FourPhonon 1.3, with our own scripts for the force constants", "known_error": "In our tests near 300 K, some in PBEsol, crystals that were too anharmonic for this method or had imaginary modes came out at 0.3 to 4 times the measured value."}, "notes": ["The crystal is taken as perfectly ordered, and any mixing of its elements on one kind of site, as in a solid solution, would usually lower the conductivity, and greatly if their masses differ widely.", "Wavevectors q are in the reciprocal axes of the conventional cell.", "The values leave out spin–orbit coupling.", "The remaining notes are on the crystal's structure and ground state.", "The gap in r²SCAN is typically 20 to 30% too narrow, by our tests."], "caution": "Some of these results are doubtful; see the notes after them.", "values": {"conductivity_W_per_m_K": null}, "structure": {"cell": {"a": 5.954, "c": 14.149}, "sites": [["Ca", "3a", 0, 0, 0], ["La", "6c", 0, 0, 0.2634], ["Sn", "3b", 0, 0, 0.5], ["O", "18f", 0.0324, 0.4108, 0.2522]], "relaxed_in": "r²SCAN", "starting_structure": "a calculated one from the Materials Project"}, "ground_state": {"method": "r²SCAN", "program": "dft", "energy_above_hull_meV_per_atom": 32, "magnetic_order": "none"}, "notes_on_the_results": {"notes": ["The conductivity isn't settled, since at 300 K the calculated widths of its phonons are on average 10.4% of their frequencies, and we trust this perturbation theory only up to 8%. The fitted force constants give no imaginary phonon.", "The solution itself came to 1.46 W/(m K), as a mean over directions. That and the figures below may be far off, and count as no values. In our tests, crystals that were too anharmonic mostly came out at 0.4 to 0.9 times their measured conductivities, but CuI at 4 times. The force constants were fitted to the forces in 142 randomly displaced supercells, with Born charges found by perturbation theory with r²SCAN.", "By direction, the solution came to 1.58 W/(m K) in the plane of a and b, and 1.21 along c.", "The heat capacity is 2.35 MJ/(m³ K). In displacements as large as classical thermal motion's, the cubic forces are 15% of the harmonic ones. The strongest bonds set that figure, which says little of a loosely held atom. Over all the modes, most of which carry little heat, the phonons' widths are on average 10.4% of their frequencies. Four-phonon collisions make 20% of the scattering of those that carry the heat.", "Half of the heat is carried by phonons below 59 cm⁻¹, and nine tenths below 373, in a spectrum that reaches 658. Half is carried by free paths of over 1.8 nm, in modes that hold 1.5% of the heat capacity. Half is carried by phonons that are faster than 2.6 km/s, and half by those that live longer than 0.86 ps. These medians follow whichever modes still carry the heat, so more scattering can raise them.", "By frequency, in steps of 50 cm⁻¹ from zero, the shares of the heat are 43, 18, 6, 6, 3, 9, 4, 2, 2 and 3%, with 4% above 500. By branch, counted from the lowest at each wavevector, the first 6 carry 9, 32, 16, 2, 2 and 4%, and the other 24 together 35%.", "These are the 8 modes with the largest shares of the heat on this mesh of 1,215 wavevectors, each with its number of equivalent wavevectors, its frequency, speed and lifetime, and their joint share: branch 2 at q = (1/9, 0, 0), ×6, 25 cm⁻¹, 3.4 km/s, 29 ps, 10.7%; branch 3 at q = (0, 0, 1/5), ×2, 25 cm⁻¹, 5.0 km/s, 34 ps, 5.7%; branch 2 at q = (1/9, 0, 1/5), ×6, 28 cm⁻¹, 3.2 km/s, 11 ps, 2.8%; branch 3 at q = (1/9, 0, 0), ×6, 42 cm⁻¹, 5.3 km/s, 2.9 ps, 2.7%; branch 2 at q = (0, 1/9, 1/5), ×6, 27 cm⁻¹, 3.0 km/s, 11 ps, 2.5%; branch 2 at q = (2/9, −1/9, 2/5), ×6, 52 cm⁻¹, 3.0 km/s, 11 ps, 1.8%; branch 3 at q = (1/9, 0, 1/5), ×6, 45 cm⁻¹, 4.9 km/s, 2.5 ps, 1.6%; branch 2 at q = (1/9, 0, 2/5), ×6, 40 cm⁻¹, 3.1 km/s, 8.1 ps, 1.6%. The modes nearest Γ also stand for the longer waves that the mesh misses, so their shares, and those of the lowest frequencies, depend on the mesh. The four-phonon rates are sampled at random, so the lifetime and share of a mode that is scattered mostly that way can be far off.", "It would be 18% higher without four-phonon scattering, the same with one isotope of each element, and 1% lower by relaxation times, which treat every collision as resisting the flow. Tunnelling between modes gives 38% of it, or 0.55 W/(m K), which is left out of the shares of the heat above. Our own correction for the longest sound waves, which phono3py's mesh samples poorly, gives 7% of the conductivity. In grains of 100 nm, whose walls scatter every phonon, it is 1.31 W/(m K), or 90% as much. That includes 0.55 W/(m K) of tunnelling, which was calculated again with the walls' scattering added to the modes' widths. Of the heat in those grains, tunnelling aside, half is carried below 86 cm⁻¹ and nine tenths below 423, and the lowest three branches carry 49%. With tunnelling, the conductivity within such a grain is 1.44 W/(m K) along a, 1.44 along b and 1.06 along c. Tunnelling isn't calculated again for the mean values without four-phonon scattering and with one isotope of each element, but is held at 0.55 W/(m K).", "By the fitted force constants, the lowest optical mode at Γ is 90 cm⁻¹, moving the atoms mostly along c, with 97% of its kinetic energy on La; and the lowest mode of the waves that double the cell, at q = (0, 0, 3/2), is 45 cm⁻¹, moving the atoms mostly perpendicular to c, with 53% of its kinetic energy on La and 41% on O. A mode can be low because its atoms are heavy, so these shares needn't show which atom is held most loosely.", "At 300 K its phonons are strongly damped. Heat then also shifts their frequencies, which is left out, and can change the value by a third or more.", "A separate calculation of its harmonic spectrum, by frozen waves, found no imaginary mode at its own wavevectors.", "The remaining notes are on the crystal's structure and ground state.", "The crystal lies 32 meV per atom above another structure of this formula, one from our own calculations in space group P2_1/c."]}, "run_times": {"this_property": ["Drawing of randomly displaced supercells: 2 s on 4 vCPUs (AMD EPYC).", "r²SCAN single point, 114 runs: from 10 s (30 atoms, 6 k-points) to 27 s (40 atoms, 12 k-points) on 4 vCPUs (AMD EPYC), summing to 33 min.", "r²SCAN single point, 32 runs (50 atoms): from 5 s (2×2×2 k-mesh) to 15 s (9 k-points) on 16 vCPUs (AMD EPYC), summing to 5.5 min.", "r²SCAN DFPT permittivity and Born charges with their ground state (10 atoms, 4×4×4 k-mesh, further k-points of its own for the field's response): 11 s on 16 vCPUs (AMD EPYC).", "phono3py and FourPhonon, phonon Boltzmann transport with three-phonon scattering and randomly sampled four-phonon processes, after a fit of force constants to given forces (10 atoms, 1,215 three-phonon q-points): 6.5 min on 16 vCPUs (AMD EPYC).", "Together these used 5.4 vCPU-hours."]}}